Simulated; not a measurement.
{"formula": "HfSiS", "space_group": "P4/nmm", "property": "Seebeck coefficient against doping and temperature", "of": {"carriers": "electrons"}, "method": {"name": "Boltzmann equation at a constant relaxation time, on HSE06's bands with spin–orbit coupling, as our own script fitted them to its levels and r²SCAN's", "program": "The DFT code and BoltzTraP2 26.3.1", "known_error": "In our tests on five undoped semimetals at 300 K, it had the wrong sign in two, and missed the measured coefficients by 8 to 79 μV/K, while it gave another, Fe₂VAl, a false gap of about 1 eV. In later tests with the DFT code on ScAs and WSi₂, whose bands overlap by over 1 eV, it had the right signs, and missed their small coefficients by up to 7 μV/K. Our only test on a doped crystal whose bands overlap by over 0.1 eV in r²SCAN was Cu₃SbSe₄, which is really a semiconductor, and there it missed measured coefficients by up to 370 μV/K."}, "notes": ["BoltzTraP2 interpolated the bands from 676 k-points that symmetry leaves distinct, and misses further points near the edges by about 17 meV.", "Each mass is that of one parabolic band with as many electrons and the same conductivity or Seebeck coefficient. Those are of the electrons alone, and count the undoped crystal's own among them.", "The values without an axis are for grains of all orientations side by side.", "While one sign of carrier conducts, the coefficient depends on how the relaxation time changes with energy, and not on its length. The second set of values has scattering in proportion to the density of states, which in doped crystals missed measurements by more, nearly always falling short, and sometimes had the wrong sign. Among undoped semimetals it had the measured sign in CoSi, NbP, NbAs, TaAs and ScAs, but on r²SCAN's bands not in Fe₂VAl.", "Doping only moves the Fermi level in the static crystal's bands, which is crude at 10²¹ per cm³. Phonon drag and polarons are left out, and whether the crystal can be so doped or so heated isn't calculated."], "caution": "Some of these results are doubtful; see the notes after them.", "structure": {"origin_choice": 2, "cell": {"a": 3.528, "c": 8.019}, "sites": [["Hf", "2c", 0.25, 0.25, 0.2679], ["Si", "2a", 0.75, 0.25, 0], ["S", "2c", 0.25, 0.25, 0.6211]], "relaxed_in": "r²SCAN", "starting_structure": "a measured one from the Crystallography Open Database"}, "values": {"seebeck_coefficient_microvolt_per_K": null}, "ground_state": {"method": "r²SCAN", "program": "dft", "energy_above_hull_meV_per_atom": 0, "magnetic_order": "none"}, "notes_on_the_results": {"notes": ["The interpolation misses further points near the edges by about 17 meV, which is more than our check allows. So the figures are only a guide, and aren't counted as this crystal's values.", "The bands are r²SCAN's, corrected by a fit to HSE06's own levels at 52 k-points. Near the edges the fit misses a point that is left out of it by about 6 meV, on average.", "The bands have an overlap of 0.42 eV, against an overlap of 0.39 eV in r²SCAN with spin–orbit coupling. A narrow gap or an overlap can change much with the method, and these results with it.", "Within 0.3 eV of their bottom, the conduction bands have minima at a point near k = (0.26, 0.07, 0.5) (8 valleys), at a point near k = (0.2, 0.13, 0.46) (4 valleys, 0.01 eV higher), at a point near k = (0.41, 0, 0) (4 valleys, 0.21 eV higher), at a point near k = (0.31, 0.09, 0) (8 valleys, 0.22 eV higher) and further off at other points. Here k is in the reciprocal axes of the conventional cell. Valleys with a barrier of under 15 meV between them count as one.", "If the real crystal has a gap, even HSE06 may leave it too narrow or closed, since the structure was relaxed without one, which can move the bonds that set it.", "The undoped crystal's own electrons and holes change the coefficient by 10 μV/K or more up to 10²⁰ per cm³ at 300 K, up to 10²¹ at 600 K and up to 10²¹ at 900 K, and the second set's often at heavier doping and lower temperature too. Those values, of which some even have their sign reversed, hang on the overlap, and on giving electrons and holes the same relaxation time.", "The undoped values hang on the overlap, and the coefficient above all on the assumption that electrons and holes have the same relaxation time.", "The highest power factor is sought among the dopings of 10¹⁷ to 10²¹ per cm³ that give the coefficient the carriers' own sign, and leave the Fermi level within 0.5 eV of the overlap. At 300, 600 and 900 K it is still rising at one of those limits. At 300, 600 and 900 K its coefficient is under 100 μV/K in size, so the carriers' own conduction of heat would leave a poor thermoelectric."]}, "run_times": {"this_property": ["r²SCAN+SOC single point with band energies, 9 runs (6 atoms, 576 k-points): from 8 s (bands at 34 k-points) to 25 s (bands at 142 k-points) on 16 vCPUs (AMD EPYC), summing to 2.2 min.", "Gaussian-process model of a hybrid's correction to the bands, 3 runs: 2 s each on 4 vCPUs (AMD EPYC), summing to 6 s.", "HSE06+SOC single point with band energies, 2 runs (6 atoms, 64 k-points, light settings): 56 s (bands at 21 k-points) and 67 s (bands at 16 k-points) on 16 vCPUs (AMD EPYC).", "BoltzTraP2, band interpolation and Boltzmann transport (6 atoms, 5 bands, 676 irreducible k-points): 23 s on 4 vCPUs (AMD EPYC).", "BoltzTraP2, band interpolation and search for valleys (6 atoms, 5 bands, 676 irreducible k-points): 21 s on 4 vCPUs (AMD EPYC).", "Together these used 72 vCPU-minutes."]}}